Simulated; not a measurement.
{"formula": "PrTi2Al20", "space_group": "Fd-3m", "property": "surface energy and work function", "of": {"face": "(1 1 1)", "terminations": ["Pr, with 3 Al at 0.58 Å beneath it as cut", "3 Al, with 3 Al at 0.24 Å and 6 Al at 1.00 Å beneath it as cut"]}, "method": {"name": "r²SCAN on a slab", "program": "our DFT code", "known_error": "In our r²SCAN tests, work functions were 0.2 eV too low on average and up to 0.7 (37 faces of 16 crystals), and five elements' mean surface energies within 21% of measurement; compounds' are untested."}, "notes": ["The surface stress is rough: in our test on one face of a metal, it went from 0.8 to 1.9 N/m with the mesh and the thickness.", "The cut breaks 32.4 Al–Al (2.72 to 3.13 Å), 10.8 Pr–Al (3.17 to 3.24 Å) and 3.2 Ti–Al (2.59 Å) bonds per nm², for the two new faces together.", "The slab's two sides differ, so its energy and stress are their means, and any pair of numbers is in the order of the terminations.", "The slab is bare and stoichiometric. A learned potential (PET-OMat) chose its cut and starting positions, from which r²SCAN relaxed it, with its middle held. A reconstruction may have been missed, and no other thickness was tried.", "The remaining notes are on the crystal's structure and ground state.", "Pr is calculated as trivalent, with its 4f electrons held in the core, so their moment and levels are left out. Its PAW file is pslibrary's, regenerated with an added f projector that was set by agreement with VASP."], "structure": {"origin_choice": 2, "cell": {"a": 14.631}, "sites": [["Pr", "8a", 0.125, 0.125, 0.125], ["Ti", "16d", 0.5, 0.5, 0.5], ["Al", "16c", 0, 0, 0], ["Al", "48f", 0.4869, 0.125, 0.125], ["Al", "96g", 0.059, 0.059, 0.3261]], "relaxed_in": "r²SCAN", "starting_structure": "a measured one from the Crystallography Open Database", "slab": {"atoms": 92, "thickness_A": 16.9, "surface_cell": {"a": 10.35, "b": 10.35, "gamma": 120.0}}}, "values": {"mean_surface_energy_J_per_m2": 1.13, "work_function_eV": [3.82, 4.54], "mean_tensile_surface_stress_averaged_over_directions_N_per_m": 2.0, "outer_atoms_move_out_from_slab_middle_A": [{"Pr": -0.18}, {"Al": -0.05}]}, "ground_state": {"method": "r²SCAN", "program": "our DFT code", "energy_above_hull_meV_per_atom": 1, "magnetic_order_without_4f_moments": "none"}, "notes_on_the_results": {"notes": ["Another cut of this face gives 1.13 J/m², as the mean of its two sides."]}, "run_times": {"this_property": ["The learned potential PET-OMat, first guess at the structure, which DFT may not use (46 atoms): 14 s on 4 vCPUs (AMD EPYC).", "The learned potential PET-OMat, screening and relaxations of candidate slabs, 4 runs: from 67 s (at most 112 atoms, 1 face) to 4.1 min (at most 200 atoms, 4 faces) on 16 vCPUs (AMD EPYC), summing to 8.8 min.", "Our DFT code, r²SCAN relaxation in a fixed cell, 6 runs (92 atoms, cell with vacuum): from 39 s (16 k-points, 5 steps) to 4.2 min (12 k-points, 6 steps) on 16 vCPUs, summing to 15 min.", "Our DFT code, r²SCAN single point, 9 runs: from 38 s (46 atoms, 324 k-points) to 3.0 min (92 atoms, 36 k-points, cell with vacuum) on 16 vCPUs, summing to 17 min.", "Together these used 11 vCPU-hours.", "These runs were for 6 cuts of its faces together."]}}